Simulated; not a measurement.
{"formula": "CaNi4O8", "space_group": "R-3m", "property": "electric field gradients and quadrupole couplings", "method": {"name": "r²SCAN+U (U = 2.4 eV on Ni)", "program": "our DFT code", "known_error": "In our tests on 74 crystals, none a known magnet or with a U, 83 quadrupole couplings lay typically 10% from the measured ones, but small ones can be far off, and in four salts with nearly degenerate d orbitals Fe's Mössbauer splittings were mostly 1.6 to 3 times too large."}, "notes": ["The gradients are for atoms at rest. Vzz is the tensor's principal value of largest size. A coupling is the size of eQVzz/h, for the isotope's tabulated quadrupole moment Q (Stone, IAEA, INDC(NDS)-0833, 2021). A site's number counts its element's sites in the structure's order.", "The gradients are those of the magnetic state, whose order, uneven filling of the orbitals or slight distortion can give a site a gradient or an asymmetry that the structure's symmetry forbids. Where it makes a site's atoms differ, the largest is given. An NQR line leaves out the hyperfine field of that order, which would split it.", "The remaining notes are on the crystal's structure and ground state.", "In our tests on oxides of divalent Mn or Ni, the gap in r²SCAN with a U was mostly too narrow, by up to 1.8 eV.", "r²SCAN+U can choose the wrong magnetic order, or give one to a crystal that really has none."], "caution": "Some of these results are doubtful; see the notes after them.", "structure": {"cell": {"a": 5.662, "c": 16.746}, "sites": [["Ca", "3a", 0, 0, 0], ["Ni", "3b", 0, 0, 0.5], ["Ni", "9d", 0.5, 0, 0.5], ["O", "6c", 0, 0, 0.2233], ["O", "18h", 0.1557, 0.8443, 0.1073]], "relaxed_in": "r²SCAN+U (U = 2.4 eV on Ni)", "starting_structure": "a calculated one from the Materials Project"}, "values": {"sites": {"Ca": {"Vzz_1e21_V_per_m2": -6.59, "asymmetry": 0.0, "isotope": "43Ca", "quadrupole_coupling_size_MHz": 6.5, "highest_NQR_line_MHz": 1.39}, "Ni1": {"Vzz_1e21_V_per_m2": 1.0, "asymmetry": 0.01, "isotope": "61Ni", "quadrupole_coupling_size_MHz": 3.93, "highest_NQR_line_MHz": 1.96}, "Ni2": {"Vzz_1e21_V_per_m2": 3.72, "asymmetry": 0.16, "isotope": "61Ni", "quadrupole_coupling_size_MHz": 14.6, "highest_NQR_line_MHz": 7.31}, "O1": {"Vzz_1e21_V_per_m2": -4.56, "asymmetry": 0.0, "Vzz_axis": "along c", "isotope": "17O", "quadrupole_coupling_size_MHz": 2.82, "highest_NQR_line_MHz": 0.846}, "O2": {"Vzz_1e21_V_per_m2": -10.2, "asymmetry": 0.39, "Vzz_axis": "towards a neighbouring Ni", "isotope": "17O", "quadrupole_coupling_size_MHz": 6.33, "highest_NQR_line_MHz": 1.85}}}, "ground_state": {"method": "r²SCAN+U", "program": "our DFT code", "energy_above_hull_meV_per_atom": 24, "magnetic_order": "antiferromagnetic"}, "notes_on_the_results": {"notes": ["By Löwdin's projections, O1's p orbital along the axis of Vzz holds 1.68 electrons, and the two across it 1.58 each on average; O2's p orbital along the axis of Vzz holds 1.82 electrons, and the two across it 1.57 each on average. These counts move charge from anions to cations, so they compare only between sites with like neighbours, and to about 0.03 electron. They can explain a change of tens of percent in a gradient, but no smaller one.", "The gradient at Ni1 and Ni2 is less sure than the known error says. In our repeats of gradients over 0.3 × 10²¹ V/m² that passed our other checks, our DFT code's and VASP's sizes differed by over a quarter at 17 of 48 sites of Ni and 12 of 44 of Ir, against 4% of all others."]}, "run_times": {"this_property": ["Our DFT code, r²SCAN+U single point with electric field gradients (26 atoms, 200 k-points, spin-polarised): 1.8 min on 16 vCPUs (Intel Xeon).", "Our DFT code, r²SCAN+U single point (26 atoms, 200 k-points, spin-polarised): 1.9 min on 16 vCPUs (AMD EPYC).", "Together these used 59 vCPU-minutes."]}}